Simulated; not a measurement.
{"formula": "Ca2BiAs2", "space_group": "P4/mbm", "property": "plasma frequency and Fermi velocity", "method": {"name": "r²SCAN+rVV10", "program": "The DFT code and BoltzTraP2 26.3.1", "known_error": "In our tests on 28 metals, its plasma frequencies missed the measured ones by 13% in the median and were mostly too high, most of all in the magnets Fe and FeSn, at 1.7 and 2.6 times the measured."}, "notes": ["BoltzTraP2 interpolated the bands from 1341 irreducible k-points. The sums over the Fermi surface are at 300 K, without spin–orbit coupling. The plasma frequency is Drude's, unscreened. All electrons are taken to have one mean free path λ, which isn't calculated. Correlations that make electrons heavier are left out."], "structure": {"cell": {"a": 7.987, "c": 3.976}, "sites": [["Ca", "4g", 0.1459, 0.6459, 0], ["Bi", "2b", 0, 0, 0.5], ["As", "4h", 0.3398, 0.8398, 0.5]], "relaxed_in": "r²SCAN+rVV10", "starting_structure": "a calculated one from the Alexandria database"}, "values": {"plasma_frequency_eV": 3.14, "rms_fermi_velocity_1e5_m_per_s": 6.16, "resistivity_times_mean_free_path_1e-16_ohm_m2": 36.6, "lowest_plasma_frequency_eV": 2.0, "highest_plasma_frequency_eV": 4.64, "resistivity_times_mean_free_path_along_best_axis_1e-16_ohm_m2": 21.7, "resistivity_times_mean_free_path_along_worst_axis_1e-16_ohm_m2": 55.7}, "ground_state": {"method": "r²SCAN+rVV10", "program": "dft", "energy_above_hull_meV_per_atom": 89, "magnetic_order": "none"}, "notes_on_the_results": {"notes": ["The plasma frequency is 2.00 eV in the ab plane and 4.64 along c, with a root mean square of 3.14. On their own k-mesh, these sums have 0.25 states per eV and atom at the Fermi level.", "The resistivity times λ is 55.7 × 10⁻¹⁶ Ω m² in the ab plane and 21.7 along c, with a harmonic mean of 36.6."]}, "run_times": {"this_property": ["r²SCAN+rVV10 single point with band energies, 9 runs (10 atoms, 180 k-points): from 7 s (bands at 96 k-points) to 29 s (bands at 1,341 k-points) on 16 vCPUs (AMD EPYC), summing to 2.5 min.", "BoltzTraP2, band interpolation and Boltzmann transport, 5 runs (10 atoms): from 3 s (7 bands, 42 irreducible k-points) to 13 s (8 bands, 1,341 irreducible k-points) on 4 vCPUs (AMD EPYC), summing to 34 s.", "Together these used 43 vCPU-minutes."]}}